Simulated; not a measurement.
{"formula": "Na2Ca2IrO6", "space_group": "C2/m", "property": "relaxed structure and formation energy", "method": {"name": "r²SCAN", "program": "dft", "known_error": "On oxides and halides in our tests, it missed measured formation enthalpies by 0.07 eV per atom and volumes by 1% on average. Its competing phases and elements may have used any of our builds. Put on one zero, their energies agreed within 0.13 meV per atom in nine of ten, but about one magnetic run in fifty ended in another state."}, "notes": ["A learned potential took the relaxation's first steps, and DFT finished it. No distortion of lower symmetry was looked for, except any that an order of spins or orbitals brings, so the crystal may be unstable against one.", "The values with spin–orbit coupling rest on a further run, with no atom moved and the spins started along c. All the others leave it out.", "The hull is built from a list of measured and predicted phases of these elements, in the same method. Most of those were relaxed by a learned potential and then loosely by DFT, which in a few left the potential's cell as it was.", "In our tests the cohesive energies of 22 transition metals missed by 0.4 eV per atom on average, and a compound carries its elements' errors in proportion.", "A label such as O1 counts that element's sites, in the structure's order.", "The formation energy is relative to bcc Na, fcc Ca, fcc Ir and O₂ molecules.", "Our list of phases has no other structure of this formula, so none was compared.", "Its gap is called direct or indirect in the zone of the magnetic cell, which is twice as large as the crystal's primitive cell and folds its bands.", "With spin–orbit coupling a gap in r²SCAN is usually too narrow, so it needn't be nearer the real one than the gap without.", "The magnetic orders were compared without spin–orbit coupling, which is strong on Ir, and can change which is lowest.", "r²SCAN can choose the wrong magnetic order, or give one to a crystal that really has none."], "caution": "Some of these results are doubtful; see the notes after them.", "values": {"formation_energy_eV_per_atom": -1.98, "energy_above_hull_meV_per_atom": 55, "cohesive_energy_eV_per_atom": 4.75, "band_gap_eV": 1.15, "gap_is_direct": false, "least_direct_gap_eV": 1.18, "density_g_per_cm3": 4.46, "volume_Å3_per_atom": 14.03, "magnetic_order": "antiferromagnetic", "kind_of_order_is_decided_in_this_method": true, "net_moment_μB_per_formula_unit": 0.0, "formation_energy_with_spin_orbit_eV_per_atom": -1.988, "band_gap_with_spin_orbit_eV": 0.96, "dimensions_of_bonding": 3, "is_polar": false, "nearest_neighbours_Å": {"Ir–O": 1.94, "Ca–O": 2.3, "Na–O": 2.35}, "neighbours": {"Na": "6 O (4 at 2.35 and 2 at 2.83 Å) [NaO₆ octahedron, uneven bonds, angles 72 to 104°]", "Ca": "6 O (2 at 2.30, 2 at 2.32 and 2 at 2.35 Å) [CaO₆ octahedron, angles 72 to 103°]", "Ir": "6 O (2 at 1.94 and 4 at 1.96 Å) [IrO₆ octahedron]", "O1": "1 Ir at 1.94 Å, 2 Ca at 2.32 Å and 2 Na at 2.35 Å", "O2": "1 Ir at 1.96 Å, 2 Ca at 2.30 and 2.35 Å and 2 Na at 2.35 and 2.83 Å"}, "shortest_distances_of_other_pairs_Å": {"Na–Na": 3.02, "Ca–Ca": 3.14, "Na–Ir": 3.26, "Ca–Ir": 3.27, "Na–Ca": 3.38}, "lowest_mixture_of_other_formulas": [{"formula": "Ca3IrO6", "space_group": "R-3", "share_of_atoms": 0.455, "formation_energy_eV_per_atom": -2.364, "structure_is_from": "OQMD"}, {"formula": "Na4IrO5", "space_group": "P-1", "share_of_atoms": 0.455, "formation_energy_eV_per_atom": -1.471, "structure_is_by_analogy": true}, {"formula": "CaO", "space_group": "Fm-3m", "share_of_atoms": 0.091, "formation_energy_eV_per_atom": -3.219, "structure_is_from": "the Materials Project"}], "energy_above_that_mixture_meV_per_atom": 55}, "structure": {"cell": {"a": 5.774, "b": 9.678, "c": 5.774, "beta": 106.97}, "sites": [["Na", "4g", 0, 0.1561, 0], ["Ca", "4h", 0, 0.3377, 0.5], ["Ir", "2c", 0, 0, 0.5], ["O", "4i", 0.2162, 0, 0.2978], ["O", "8j", 0.1973, 0.1461, 0.6973]], "relaxed_in": "r²SCAN", "before_relaxation": {"source": "a calculated one from the Alexandria database", "space_group": "C2/m", "cell": {"a": 5.824, "b": 9.802, "c": 5.872, "beta": 106.32}, "sites": [["Na", "4g", 0, 0.1535, 0], ["Ca", "4h", 0, 0.3373, 0.5], ["Ir", "2c", 0, 0, 0.5], ["O", "4i", 0.2201, 0, 0.2989], ["O", "8j", 0.1956, 0.1465, 0.6958]]}}, "notes_on_the_results": {"notes": ["Through its 6 O, Na shares edges with 3 Na, 4 Ca and 2 Ir, and corners with 4 Ca and 2 Ir. Through its 6 O, Ca shares edges with 4 Na, 3 Ca and 3 Ir, and corners with 4 Na. Through its 6 O, Ir shares edges with 4 Na and 6 Ca, and corners with 4 Na.", "Without a U, the gap in r²SCAN of a compound with moments on an open d shell can be several times too narrow."]}, "run_times": {"relaxation_and_ground_state": ["The learned potential PET-MAD, first guess at the structure, which DFT may not use (11 atoms): 17 s on 4 vCPUs (AMD EPYC).", "r²SCAN single point, 6 runs (11 atoms): from 8 s (5×5×5 k-mesh, light settings) to 21 s (150 k-points, spin-polarised, light settings) on 4 vCPUs (Intel Xeon), summing to 88 s.", "r²SCAN single point, 9 runs (spin-polarised): from 4 s (11 atoms, 180 k-points, light settings) to 23 s (22 atoms, 90 k-points, light settings) on 16 vCPUs, summing to 1.9 min.", "r²SCAN relaxation (11 atoms, 5×5×5 k-mesh, spin-polarised, 6 steps): 14 s on 16 vCPUs (Intel Xeon).", "r²SCAN single point with band energies, 3 runs (22 atoms, spin-polarised): from 14 s (24 k-points, bands at 10 k-points) to 17 s (147 k-points, bands at 77 k-points) on 16 vCPUs, summing to 46 s.", "r²SCAN+SOC single point with band energies, 2 runs (22 atoms, 24 k-points): 13 s (bands at 10 k-points) and 33 s (with a search for the band edges over many further k-points) on 16 vCPUs.", "Together these used 65 vCPU-minutes."]}}